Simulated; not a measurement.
{"formula": "Hf2InP", "space_group": "R3m", "property": "Bader charges", "method": {"name": "r²SCAN, with Bader's analysis of the density", "program": "our DFT code", "known_error": "In our tests on over 100 crystals, our DFT code's and VASP's mean charges of an element differed by 0.01 e in the median, and by about 0.3 e at most, in perchlorates, where our DFT code's match a calculation with all the electrons."}, "notes": ["Sites are numbered by element in the order of the structure's list, and are given only where an element's atoms differ by 0.05 e or more.", "A Bader charge is not an oxidation state: in a salt it's usually smaller, and in an alloy it also counts how the atoms share the space.", "Our own script averages the atoms' charges, and gives any maximum of the density on a bond between two like atoms of a non-metal or metalloid to those atoms.", "Electrons between the atoms, as in an electride, count as an atom's unless the density has a maximum there.", "The values leave out spin–orbit coupling."], "values": {"mean_charges_e": {"Hf": 1.4, "In": -0.85, "P": -1.96}, "charges_of_unlike_sites_e": {"Hf1": 1.46, "Hf2": 1.35}, "mean_basin_volumes_Å3": {"Hf": 16.2, "In": 28.7, "P": 21.3}}, "structure": {"cell": {"a": 3.527, "c": 22.973}, "sites": [["Hf", "3a", 0, 0, 0], ["Hf", "3a", 0, 0, 0.2047], ["In", "3a", 0, 0, 0.4351], ["P", "3a", 0, 0, 0.6027]], "relaxed_in": "r²SCAN", "starting_structure": "a calculated one from the Alexandria database"}, "ground_state": {"method": "r²SCAN", "program": "our DFT code", "energy_above_hull_meV_per_atom": 60, "magnetic_order": "none"}, "run_times": {"this_property": ["Our DFT code, r²SCAN single point with Bader charges (4 atoms, 2,700 k-points): 41 s on 4 vCPUs (AMD EPYC)."]}}